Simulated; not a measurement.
{"material": "amorphous Zr₀.₆Ge₀.₄O₂ on Si", "family": "amorphous insulators on silicon, germanium and other cubic channels", "design": {"channel": "Si", "host": "Zr", "guest": "Ge", "share": 0.4, "nitrogen": 0}, "what": "one periodic stack of amorphous Zr₀.₆Ge₀.₄O₂ and Si(001), with two interfaces", "formula": "Zr24Ge16O96Si88", "method": "A stack is periodic, with two abrupt interfaces on Si(001), and has no native oxide, interlayer, hydrogen or fixed charge. The insulator has just enough extra anions to take the electrons of the faces' cut bonds. The insulator was melted and quenched between the faces by the learned potential PET-MAD, with every mass set to 25 u, under restraints that keep the channel whole, its back bonds free of anions, the anions apart and the film unpolarised. Then r²SCAN relaxed it for up to about eight steps at one k-point, with the channel's inner planes held, and lined up the two sides by the potentials at their atoms. The insulator's edges are medians over 6 cells of the glass alone, which PET-MAD quenched and r²SCAN relaxed. They are from PBE0 with 1/ε∞ of exact exchange, in one snapshot of PET-MAD's zero-point and 300 K vibrations. The channel's edges are HSE06's at r²SCAN's lattice, with the valence edge raised as spin–orbit coupling raises r²SCAN's. The code is our DFT code, but for the channel's lattice and spin–orbit shift and the glass's ε∞, which are VASP's.", "check_against_measurements": {"summary": "This method failed its check, against internal photoemission from one group on 12 channels and photoemission from seven groups on silicon. Between channels, a change in the insulator's conduction edge over the channel's valence edge was 0.68 eV off (root mean square), where 0.5 was allowed and predicting no change gives 0.70. A change of insulator was 0.69 eV off for electrons, against 0.64, and 0.87 for holes, against 0.92. Without silica, both were about twice as far off as predicting no change. Against internal photoemission, the conduction edges of insulators other than silica lay 0.5 eV too low on silicon, on average, and 0.5 eV too high on germanium. Barriers for holes were 0.7 eV too high on average, and Al₂O₃'s and HfO₂'s on silicon 0.9 to 2.3 eV too high. Nine of the alloy channels weren't compared, SiGe among them. The channel's gap, which the barrier for electrons subtracts, is unchecked, as are the density, the permittivity and the bonds.", "properties": {}}, "caveats": ["The potential feels no long-range field, and it sets where the ions near the interface end up, and so the interface's dipole. Melting eight pairs again in r²SCAN moved their mean barriers by up to 0.7 eV, and the standard errors leave that out.", "A stack has a gap if r²SCAN gives it over 0.3 eV at its one k-point. The others are averaged in, and the mean is unsound if they are the majority.", "By our own rule, a cell is partly crystallised if its cations' strongest Bragg peak is over half a perfect crystal's. Glassy ones have 0.15 to 0.4 of it, and some lie between.", "The hybrid's gaps of these glasses can miss those of real films by about 2 eV either way. Silica's is 9.9 eV against a measured 8.9 (Afanas'ev and Stesmans, 2000)."], "why_null": "On silicon, melts by this potential put the conduction edges of Al₂O₃, AlN and ZrO₂ 0.9 to 1.7 eV below those from internal photoemission, so such melts' barriers are left null where the cations are mostly Al or mostly Zr.", "against_photoemission": "This very pair wasn't compared. In the check's ZrO₂ on Si, the insulator's conduction edge over the channel's valence edge is 0.57 eV below the median of 3 series of measurements (whose values span 1.0 eV), and the barrier for holes is 0.30 eV above the median of 3 series of measurements (whose values span 0.6 eV). This design may miss by another amount.", "this_stack": {"electron_barrier_ev": null, "hole_barrier_ev": null, "r2scan_gap_at_one_k_point_ev": 0.167}, "mean_of_all_stacks": {"electron_barrier_ev": null, "hole_barrier_ev": null, "percent_with_a_gap": 60.0}, "partly_crystallised": false, "strongest_bragg_peak_of_the_cations": 0.234, "mean_atom_of_the_channel_faces": {"bonds_to_insulator_anions": 2.0, "bonds_to_insulator_cations": 0.0, "bonds_along_the_face": 0.0, "share_with_under_four_bonds": 0.0}, "largest_force_left_ev_angstrom": 0.068, "quench_ps": 13.8, "structure_from_learned_potential": {"lattice_angstrom": [[10.88, 0.0, 0.0], [0.0, 10.88, 0.0], [0.0, 0.0, 31.838]], "sites_fractional": [["Si", 0.9765, 0.9861, 0.4278], ["Si", 0.2705, 0.2845, 0.4273], ["Si", 0.0377, 0.5288, 0.4305], ["Si", 0.2371, 0.7445, 0.429], ["Si", 0.4995, 0.0225, 0.4283], ["Si", 0.713, 0.2175, 0.4318], ["Si", 0.4824, 0.4827, 0.4244], ["Si", 0.7724, 0.7754, 0.428], ["Si", 0.1294, 0.3866, 0.3837], ["Si", 0.3629, 0.1297, 0.3845], ["Si", 0.1211, 0.877, 0.3853], ["Si", 0.371, 0.6275, 0.3847], ["Si", 0.6279, 0.3733, 0.3855], ["Si", 0.8715, 0.1306, 0.3868], ["Si", 0.6156, 0.8721, 0.3878], ["Si", 0.8811, 0.6264, 0.3878], ["Si", 0.0006, 0.2531, 0.3439], ["Si", 0.2457, 0.9995, 0.3422], ["Si", 0.9997, 0.7501, 0.3421], ["Si", 0.2524, 0.5039, 0.3402], ["Si", 0.4995, 0.2495, 0.3422], ["Si", 0.7467, 0.9996, 0.3437], ["Si", 0.4991, 0.7486, 0.3426], ["Si", 0.7535, 0.5014, 0.344], ["Si", 0.125, 0.125, 0.299], ["Si", 0.375, 0.375, 0.299], ["Si", 0.125, 0.625, 0.299], ["Si", 0.375, 0.875, 0.299], ["Si", 0.625, 0.125, 0.299], ["Si", 0.875, 0.375, 0.299], ["Si", 0.625, 0.625, 0.299], ["Si", 0.875, 0.875, 0.299], ["Si", 0.0, 0.0, 0.2563], ["Si", 0.25, 0.25, 0.2563], ["Si", 0.0, 0.5, 0.2563], ["Si", 0.25, 0.75, 0.2563], ["Si", 0.5, 0.0, 0.2563], ["Si", 0.75, 0.25, 0.2563], ["Si", 0.5, 0.5, 0.2563], ["Si", 0.75, 0.75, 0.2563], ["Si", 0.125, 0.375, 0.2136], ["Si", 0.375, 0.125, 0.2136], ["Si", 0.125, 0.875, 0.2136], ["Si", 0.375, 0.625, 0.2136], ["Si", 0.625, 0.375, 0.2136], ["Si", 0.875, 0.125, 0.2136], ["Si", 0.625, 0.875, 0.2136], ["Si", 0.875, 0.625, 0.2136], ["Si", 0.0, 0.25, 0.1709], ["Si", 0.25, 0.0, 0.1709], ["Si", 0.0, 0.75, 0.1709], ["Si", 0.25, 0.5, 0.1709], ["Si", 0.5, 0.25, 0.1709], ["Si", 0.75, 0.0, 0.1709], ["Si", 0.5, 0.75, 0.1709], ["Si", 0.75, 0.5, 0.1709], ["Si", 0.125, 0.125, 0.1281], ["Si", 0.375, 0.375, 0.1281], ["Si", 0.125, 0.625, 0.1281], ["Si", 0.375, 0.875, 0.1281], ["Si", 0.625, 0.125, 0.1281], ["Si", 0.875, 0.375, 0.1281], ["Si", 0.625, 0.625, 0.1281], ["Si", 0.875, 0.875, 0.1281], ["Si", 0.9992, 0.9994, 0.0856], ["Si", 0.2557, 0.2495, 0.083], ["Si", 0.0019, 0.4973, 0.0859], ["Si", 0.2585, 0.7462, 0.0857], ["Si", 0.4938, 0.0044, 0.0844], ["Si", 0.7547, 0.2469, 0.0849], ["Si", 0.4959, 0.5012, 0.0836], ["Si", 0.7507, 0.7531, 0.0876], ["Si", 0.1287, 0.3776, 0.0419], ["Si", 0.3788, 0.1274, 0.0357], ["Si", 0.1363, 0.8779, 0.0472], ["Si", 0.3759, 0.6288, 0.0371], ["Si", 0.6291, 0.3749, 0.0442], ["Si", 0.8771, 0.1199, 0.0402], ["Si", 0.6245, 0.8767, 0.0465], ["Si", 0.8811, 0.6334, 0.0469], ["Si", 0.0284, 0.2268, 0.0006], ["Si", 0.2272, 0.0095, 0.9968], ["Si", 0.0248, 0.7433, 0.0061], ["Si", 0.2193, 0.5289, 0.9962], ["Si", 0.537, 0.2367, 0.9958], ["Si", 0.7256, 0.0098, 0.0004], ["Si", 0.5369, 0.7355, 0.9994], ["Si", 0.7393, 0.5255, 0.0072], ["O", 0.2129, 0.0401, 0.5344], ["O", 0.2061, 0.2389, 0.4697], ["O", 0.1318, 0.1462, 0.8308], ["O", 0.0393, 0.8303, 0.8906], ["O", 0.3669, 0.6549, 0.7889], ["O", 0.9946, 0.4502, 0.4704], ["Ge", 0.16, 0.3575, 0.7445], ["O", 0.3008, 0.428, 0.723], ["O", 0.6432, 0.5912, 0.8071], ["O", 0.9717, 0.8366, 0.9715], ["O", 0.0503, 0.4712, 0.8967], ["Zr", 0.4321, 0.2744, 0.7511], ["O", 0.3833, 0.3783, 0.4407], ["O", 0.7515, 0.4872, 0.8822], ["O", 0.4638, 0.7596, 0.6456], ["O", 0.5502, 0.3383, 0.5345], ["O", 0.0621, 0.4597, 0.7121], ["O", 0.8721, 0.3021, 0.6905], ["O", 0.6137, 0.1135, 0.417], ["Zr", 0.6733, 0.2709, 0.6739], ["O", 0.705, 0.6839, 0.7161], ["Zr", 0.388, 0.1399, 0.6325], ["O", 0.5897, 0.9701, 0.8891], ["O", 0.8699, 0.6794, 0.8365], ["O", 0.8151, 0.6388, 0.6365], ["O", 0.9537, 0.645, 0.7105], ["O", 0.631, 0.1215, 0.9893], ["O", 0.2471, 0.2658, 0.6318], ["O", 0.9898, 0.2907, 0.9578], ["O", 0.3938, 0.2203, 0.8226], ["Ge", 0.6353, 0.8359, 0.9142], ["O", 0.6699, 0.3191, 0.7466], ["Zr", 0.6042, 0.6457, 0.6555], ["O", 0.4881, 0.2367, 0.6891], ["Zr", 0.505, 0.0569, 0.8384], ["Ge", 0.2072, 0.4458, 0.8998], ["O", 0.4791, 0.4472, 0.77], ["Ge", 0.8433, 0.762, 0.7158], ["O", 0.8679, 0.835, 0.7642], ["O", 0.2529, 0.2218, 0.7511], ["Zr", 0.6431, 0.4482, 0.5712], ["Ge", 0.5949, 0.9552, 0.5949], ["O", 0.1414, 0.9484, 0.7512], ["O", 0.0372, 0.4406, 0.6291], ["Zr", 0.6506, 0.516, 0.7486], ["O", 0.3834, 0.9052, 0.7219], ["Zr", 0.0569, 0.0853, 0.7787], ["O", 0.7935, 0.1273, 0.6484], ["Zr", 0.2621, 0.8194, 0.7705], ["O", 0.5057, 0.5887, 0.7101], ["Zr", 0.0991, 0.1624, 0.5127], ["O", 0.4916, 0.9035, 0.5568], ["Ge", 0.8401, 0.7968, 0.6243], ["O", 0.5518, 0.5161, 0.6199], ["O", 0.5166, 0.1101, 0.7685], ["O", 0.4698, 0.0376, 0.4793], ["Zr", 0.8177, 0.2005, 0.5868], ["O", 0.3576, 0.7624, 0.8849], ["O", 0.1219, 0.4572, 0.7872], ["O", 0.5252, 0.7988, 0.9534], ["O", 0.2498, 0.9392, 0.9531], ["O", 0.332, 0.045, 0.873], ["O", 0.2641, 0.4769, 0.9513], ["Zr", 0.3082, 0.8184, 0.6645], ["O", 0.6581, 0.9241, 0.7379], ["Ge", 0.9058, 0.8786, 0.9237], ["O", 0.2921, 0.9903, 0.6426], ["Zr", 0.4293, 0.621, 0.8496], ["Ge", 0.0197, 0.5581, 0.758], ["O", 0.0264, 0.0465, 0.4702], ["O", 0.1842, 0.8574, 0.8285], ["O", 0.2455, 0.2885, 0.896], ["Zr", 0.8981, 0.4012, 0.9194], ["O", 0.0788, 0.6973, 0.7805], ["O", 0.8677, 0.2369, 0.8226], ["Zr", 0.2358, 0.8841, 0.8915], ["O", 0.5484, 0.5551, 0.4622], ["O", 0.6949, 0.0065, 0.8185], ["O", 0.9001, 0.0273, 0.904], ["O", 0.3077, 0.8256, 0.464], ["Ge", 0.1137, 0.3122, 0.6081], ["O", 0.7888, 0.7762, 0.9061], ["Ge", 0.9502, 0.1378, 0.6726], ["O", 0.7696, 0.4886, 0.5117], ["Zr", 0.5536, 0.1623, 0.5255], ["O", 0.6849, 0.8258, 0.6115], ["O", 0.7278, 0.7307, 0.4743], ["O", 0.1748, 0.7277, 0.6343], ["O", 0.6846, 0.0683, 0.5636], ["O", 0.1186, 0.3287, 0.553], ["O", 0.7116, 0.4627, 0.6822], ["Ge", 0.662, 0.6025, 0.4977], ["O", 0.7488, 0.93, 0.9584], ["Ge", 0.5067, 0.9568, 0.7512], ["O", 0.599, 0.7102, 0.875], ["O", 0.5986, 0.6199, 0.5465], ["Ge", 0.7807, 0.9735, 0.7732], ["O", 0.4296, 0.1442, 0.5714], ["O", 0.9225, 0.2186, 0.5331], ["O", 0.6503, 0.2838, 0.6131], ["Zr", 0.3368, 0.9126, 0.5216], ["O", 0.1265, 0.1185, 0.9895], ["O", 0.6334, 0.6223, 0.9923], ["Zr", 0.7967, 0.1181, 0.863], ["O", 0.9951, 0.1963, 0.6158], ["O", 0.8666, 0.8649, 0.6744], ["O", 0.4387, 0.905, 0.8], ["Ge", 0.2671, 0.1891, 0.8542], ["Ge", 0.7282, 0.6247, 0.8532], ["O", 0.6984, 0.2154, 0.4816], ["O", 0.2732, 0.6945, 0.7188], ["O", 0.8271, 0.3895, 0.5828], ["Zr", 0.9454, 0.431, 0.5314], ["Zr", 0.9115, 0.4851, 0.6702], ["O", 0.5472, 0.0331, 0.639], ["O", 0.0215, 0.5799, 0.5534], ["O", 0.2722, 0.5389, 0.8629], ["O", 0.7851, 0.2602, 0.9067], ["O", 0.1148, 0.6354, 0.9869], ["Zr", 0.6098, 0.3468, 0.8963], ["O", 0.8559, 0.0975, 0.7494], ["O", 0.932, 0.9842, 0.8168], ["O", 0.0292, 0.252, 0.7508], ["O", 0.5241, 0.3021, 0.9505], ["O", 0.8095, 0.4765, 0.9665], ["Zr", 0.8489, 0.2938, 0.7641], ["Zr", 0.0986, 0.7257, 0.5793], ["O", 0.6128, 0.201, 0.858], ["O", 0.8731, 0.8818, 0.4389], ["O", 0.5026, 0.468, 0.8728], ["O", 0.2349, 0.7839, 0.5461], ["Zr", 0.996, 0.8057, 0.8253], ["Ge", 0.3694, 0.568, 0.7399], ["O", 0.9495, 0.8371, 0.5883], ["O", 0.8635, 0.4858, 0.7645], ["O", 0.1361, 0.6384, 0.4445]]}, "structure_after_r2scan": {"lattice_angstrom": [[10.88, 0.0, 0.0], [0.0, 10.88, 0.0], [0.0, 0.0, 31.838]], "sites_fractional": [["Si", 0.976, 0.9817, 0.4263], ["Si", 0.2707, 0.2825, 0.4273], ["Si", 0.0355, 0.5236, 0.4295], ["Si", 0.2339, 0.7385, 0.4286], ["Si", 0.4984, 0.0201, 0.4275], ["Si", 0.7111, 0.2136, 0.4327], ["Si", 0.4811, 0.4822, 0.4242], ["Si", 0.7725, 0.7719, 0.4285], ["Si", 0.1283, 0.3823, 0.3833], ["Si", 0.3617, 0.1284, 0.3838], ["Si", 0.121, 0.8736, 0.3843], ["Si", 0.3705, 0.6263, 0.3838], ["Si", 0.6275, 0.3713, 0.3855], ["Si", 0.8699, 0.1288, 0.3862], ["Si", 0.6167, 0.8695, 0.3877], ["Si", 0.8792, 0.6232, 0.3876], ["Si", 0.9993, 0.2512, 0.3436], ["Si", 0.245, 0.998, 0.342], ["Si", 0.9982, 0.7476, 0.3423], ["Si", 0.2511, 0.502, 0.3406], ["Si", 0.4988, 0.2484, 0.3426], ["Si", 0.7456, 0.9981, 0.3439], ["Si", 0.4989, 0.7482, 0.3425], ["Si", 0.7522, 0.4996, 0.3439], ["Si", 0.125, 0.125, 0.299], ["Si", 0.375, 0.375, 0.299], ["Si", 0.125, 0.625, 0.299], ["Si", 0.375, 0.875, 0.299], ["Si", 0.625, 0.125, 0.299], ["Si", 0.875, 0.375, 0.299], ["Si", 0.625, 0.625, 0.299], ["Si", 0.875, 0.875, 0.299], ["Si", 0.0, 0.0, 0.2563], ["Si", 0.25, 0.25, 0.2563], ["Si", 0.0, 0.5, 0.2563], ["Si", 0.25, 0.75, 0.2563], ["Si", 0.5, 0.0, 0.2563], ["Si", 0.75, 0.25, 0.2563], ["Si", 0.5, 0.5, 0.2563], ["Si", 0.75, 0.75, 0.2563], ["Si", 0.125, 0.375, 0.2136], ["Si", 0.375, 0.125, 0.2136], ["Si", 0.125, 0.875, 0.2136], ["Si", 0.375, 0.625, 0.2136], ["Si", 0.625, 0.375, 0.2136], ["Si", 0.875, 0.125, 0.2136], ["Si", 0.625, 0.875, 0.2136], ["Si", 0.875, 0.625, 0.2136], ["Si", 0.0, 0.25, 0.1709], ["Si", 0.25, 0.0, 0.1709], ["Si", 0.0, 0.75, 0.1709], ["Si", 0.25, 0.5, 0.1709], ["Si", 0.5, 0.25, 0.1709], ["Si", 0.75, 0.0, 0.1709], ["Si", 0.5, 0.75, 0.1709], ["Si", 0.75, 0.5, 0.1709], ["Si", 0.125, 0.125, 0.1281], ["Si", 0.375, 0.375, 0.1281], ["Si", 0.125, 0.625, 0.1281], ["Si", 0.375, 0.875, 0.1281], ["Si", 0.625, 0.125, 0.1281], ["Si", 0.875, 0.375, 0.1281], ["Si", 0.625, 0.625, 0.1281], ["Si", 0.875, 0.875, 0.1281], ["Si", 0.0012, 0.9972, 0.0863], ["Si", 0.2554, 0.2478, 0.0831], ["Si", 0.0017, 0.4969, 0.086], ["Si", 0.2588, 0.7451, 0.0851], ["Si", 0.4947, 0.0023, 0.0843], ["Si", 0.7539, 0.2482, 0.0859], ["Si", 0.4967, 0.5005, 0.0835], ["Si", 0.7508, 0.7524, 0.0873], ["Si", 0.1267, 0.3743, 0.042], ["Si", 0.3767, 0.1232, 0.0355], ["Si", 0.1343, 0.8747, 0.0463], ["Si", 0.3757, 0.6253, 0.0358], ["Si", 0.628, 0.3727, 0.044], ["Si", 0.878, 0.1213, 0.0431], ["Si", 0.6253, 0.8758, 0.0454], ["Si", 0.8794, 0.6307, 0.0462], ["Si", 0.0252, 0.2227, 0.0019], ["Si", 0.2241, 0.0071, 0.9963], ["Si", 0.0249, 0.7371, 0.0057], ["Si", 0.2174, 0.5209, 0.9962], ["Si", 0.5345, 0.2322, 0.9974], ["Si", 0.7314, 0.015, 0.003], ["Si", 0.5373, 0.7332, 0.9989], ["Si", 0.7374, 0.5226, 0.0069], ["O", 0.206, 0.0291, 0.5346], ["O", 0.2102, 0.2338, 0.4698], ["O", 0.1205, 0.1287, 0.8266], ["O", 0.0306, 0.8217, 0.8895], ["O", 0.3598, 0.6298, 0.7876], ["O", 0.9914, 0.4408, 0.4684], ["Ge", 0.1489, 0.3351, 0.7415], ["O", 0.2922, 0.4046, 0.7218], ["O", 0.642, 0.5667, 0.8022], ["O", 0.9797, 0.8253, 0.9685], ["O", 0.0359, 0.4499, 0.8949], ["Zr", 0.4193, 0.2503, 0.748], ["O", 0.3817, 0.3786, 0.4398], ["O", 0.7352, 0.4674, 0.8803], ["O", 0.4535, 0.7391, 0.6427], ["O", 0.538, 0.328, 0.5322], ["O", 0.0539, 0.4394, 0.7096], ["O", 0.8641, 0.2808, 0.6872], ["O", 0.6107, 0.1134, 0.4163], ["Zr", 0.6652, 0.2477, 0.6706], ["O", 0.693, 0.6612, 0.713], ["Zr", 0.3807, 0.1199, 0.6315], ["O", 0.5839, 0.9582, 0.8867], ["O", 0.8588, 0.6617, 0.8382], ["O", 0.8038, 0.6178, 0.634], ["O", 0.942, 0.6234, 0.709], ["O", 0.633, 0.1214, 0.9893], ["O", 0.2398, 0.2471, 0.6294], ["O", 0.9751, 0.2799, 0.959], ["O", 0.3782, 0.2043, 0.8173], ["Ge", 0.6195, 0.8161, 0.908], ["O", 0.6622, 0.2928, 0.742], ["Zr", 0.5924, 0.6253, 0.6531], ["O", 0.4783, 0.2133, 0.6856], ["Zr", 0.491, 0.0419, 0.8356], ["Ge", 0.193, 0.4321, 0.8999], ["O", 0.4731, 0.4215, 0.7659], ["Ge", 0.8308, 0.74, 0.7148], ["O", 0.855, 0.8072, 0.7637], ["O", 0.2397, 0.1961, 0.7449], ["Zr", 0.6352, 0.4336, 0.5689], ["Ge", 0.5905, 0.9389, 0.592], ["O", 0.1411, 0.9249, 0.7468], ["O", 0.0299, 0.4259, 0.6272], ["Zr", 0.6415, 0.4911, 0.7447], ["O", 0.3819, 0.8742, 0.7213], ["Zr", 0.0531, 0.061, 0.7738], ["O", 0.7865, 0.1074, 0.6446], ["Zr", 0.2534, 0.7952, 0.7698], ["O", 0.495, 0.5657, 0.707], ["Zr", 0.0998, 0.1544, 0.5117], ["O", 0.4884, 0.8837, 0.5543], ["Ge", 0.8317, 0.7761, 0.6232], ["O", 0.5408, 0.4961, 0.6172], ["O", 0.5018, 0.0851, 0.7661], ["O", 0.4656, 0.0307, 0.478], ["Zr", 0.8133, 0.1838, 0.5837], ["O", 0.351, 0.7548, 0.886], ["O", 0.1154, 0.4351, 0.7846], ["O", 0.5246, 0.7942, 0.9521], ["O", 0.244, 0.9368, 0.9518], ["O", 0.3197, 0.0327, 0.8697], ["O", 0.2527, 0.4624, 0.9506], ["Zr", 0.3004, 0.7975, 0.6641], ["O", 0.6547, 0.9047, 0.7375], ["Ge", 0.8929, 0.8791, 0.9262], ["O", 0.2866, 0.9706, 0.6423], ["Zr", 0.4088, 0.6101, 0.8502], ["Ge", 0.011, 0.5368, 0.7563], ["O", 0.0299, 0.0418, 0.4679], ["O", 0.1784, 0.8357, 0.8271], ["O", 0.238, 0.2776, 0.892], ["Zr", 0.8837, 0.3856, 0.9197], ["O", 0.0688, 0.6745, 0.7802], ["O", 0.8435, 0.2195, 0.822], ["Zr", 0.2233, 0.8734, 0.8918], ["O", 0.5446, 0.5588, 0.4614], ["O", 0.6866, 0.9939, 0.8166], ["O", 0.897, 0.0172, 0.8976], ["O", 0.3041, 0.8178, 0.4639], ["Ge", 0.1071, 0.2981, 0.6065], ["O", 0.7772, 0.7761, 0.9077], ["Ge", 0.9421, 0.121, 0.6701], ["O", 0.7643, 0.4771, 0.5087], ["Zr", 0.5457, 0.1513, 0.5246], ["O", 0.6786, 0.8099, 0.6093], ["O", 0.7305, 0.726, 0.4749], ["O", 0.1664, 0.7083, 0.6337], ["O", 0.679, 0.0525, 0.5607], ["O", 0.1139, 0.3188, 0.5517], ["O", 0.7021, 0.4399, 0.6788], ["Ge", 0.6615, 0.597, 0.4971], ["O", 0.7726, 0.9443, 0.9614], ["Ge", 0.5025, 0.9291, 0.7511], ["O", 0.5911, 0.6932, 0.8703], ["O", 0.5993, 0.6096, 0.5463], ["Ge", 0.7787, 0.9521, 0.7736], ["O", 0.4229, 0.1225, 0.5693], ["O", 0.9202, 0.205, 0.5308], ["O", 0.6444, 0.2654, 0.6094], ["Zr", 0.3307, 0.9016, 0.5218], ["O", 0.1239, 0.1168, 0.9886], ["O", 0.6327, 0.6199, 0.9913], ["Zr", 0.7747, 0.1058, 0.8645], ["O", 0.989, 0.182, 0.6134], ["O", 0.857, 0.8422, 0.6733], ["O", 0.4329, 0.8802, 0.7999], ["Ge", 0.2536, 0.1758, 0.8506], ["Ge", 0.7168, 0.5999, 0.8494], ["O", 0.6963, 0.2068, 0.4823], ["O", 0.2628, 0.6698, 0.7176], ["O", 0.8194, 0.373, 0.5794], ["Zr", 0.9388, 0.4177, 0.5291], ["Zr", 0.9015, 0.4649, 0.6686], ["O", 0.5418, 0.0165, 0.6361], ["O", 0.0137, 0.5657, 0.5514], ["O", 0.2513, 0.5336, 0.8638], ["O", 0.7643, 0.2466, 0.9073], ["O", 0.1151, 0.6289, 0.9868], ["Zr", 0.5906, 0.3344, 0.8962], ["O", 0.8521, 0.0748, 0.7474], ["O", 0.9289, 0.9591, 0.8116], ["O", 0.0179, 0.2319, 0.7497], ["O", 0.5138, 0.2973, 0.9518], ["O", 0.8037, 0.4749, 0.965], ["Zr", 0.8375, 0.2687, 0.763], ["Zr", 0.0933, 0.7087, 0.5785], ["O", 0.5894, 0.1868, 0.8582], ["O", 0.873, 0.8785, 0.4385], ["O", 0.4857, 0.4592, 0.8721], ["O", 0.2287, 0.7735, 0.546], ["Zr", 0.9886, 0.7845, 0.8266], ["Ge", 0.3608, 0.5453, 0.7382], ["O", 0.9438, 0.8176, 0.5881], ["O", 0.8562, 0.4605, 0.7617], ["O", 0.1331, 0.633, 0.4439]]}, "definitions": "The barrier for holes is the channel's valence edge less the insulator's, and that for electrons is the insulator's conduction edge less the channel's. By our own rule, the glass's valence edge passes over one filled level for every 20 anions, which in oxides usually puts it 0.2 to 0.7 eV under the highest, and with nitrogen can put it further. Its conduction edge passes over up to as many empty levels that are spread over fewer than ten atoms.", "run_times": ["r²SCAN and HSE06 on the channel's crystal in our DFT code (8 atoms): 26 s on 16 vCPUs (Intel Xeon).", "melt, quench and vibrations of the glass with PET-MAD, 6 runs (105 atoms): 1,960 to 2,184 s each on 4 vCPUs (AMD EPYC).", "r²SCAN relaxation of the glass in our DFT code, 6 runs (105 atoms): 187 to 581 s each on 16 vCPUs (AMD EPYC, Intel Xeon).", "levels of the glass in our DFT code, once with HSE06 and twice with dielectric-dependent PBE0, 6 runs (105 atoms): 316 to 490 s each on 16 vCPUs (AMD EPYC).", "melt and quench of the insulator on the channel with PET-MAD, 10 runs (224 atoms): 482 to 1,218 s each on 16 vCPUs (AMD EPYC, Intel Xeon).", "r²SCAN relaxation of the stack in our DFT code, 10 runs (224 atoms): 126 to 474 s each on 16 vCPUs (AMD EPYC, Intel Xeon)."]}